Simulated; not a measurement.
{"formula": "Sc2Co5ZnB2", "space_group": "P4/mbm", "property": "magnetic ground state among collinear orders", "method": {"name": "r²SCAN", "program": "dft", "known_error": "On metals of V to Ni other than oxides and halides in our tests, it told rightly whether a magnet has a net moment or is an antiferromagnet in 82 of 96, made strong magnets' net moments 14% too large on average, and gave moments to 13 of 22 that have no magnetic order. Its competing phases and elements may have used any of our builds. Put on one zero, their energies agreed within 0.13 meV per atom in nine of ten, but about one magnetic run in fifty ended in another state."}, "notes": ["The moments are spins alone, and a site's is that within a sphere whose radius is about 0.4 of its atom's shortest bond.", "A label such as Co1 counts that element's sites, in the structure's order.", "Moments that are too large can reverse the polarisation's sign, as they do in iron.", "r²SCAN puts the magnetic metals Cr, Fe and Co too low in energy beside many of their compounds, so one that has been made can seem unstable, most of all where that element is among its competing phases.", "In our tests r²SCAN made most magnetic metals' net moments too large, a few by over half. A weak moment can be several times too large, and even a large one may not be real."], "caution": "Some of these results are doubtful; see the notes after them.", "structure": {"cell": {"a": 8.714, "c": 2.928}, "sites": [["Sc", "4g", 0.1758, 0.6758, 0], ["Co", "2c", 0, 0.5, 0.5], ["Co", "8j", 0.0692, 0.2223, 0.5], ["Zn", "2a", 0, 0, 0], ["B", "4g", 0.3782, 0.8782, 0]], "relaxed_in": "r²SCAN", "starting_structure": "a calculated one from the Alexandria database"}, "values": {"magnetic_order": "ferrimagnetic", "kind_of_order_is_decided_in_this_method": false, "net_moment_μB_per_formula_unit": 0.3, "magnetisation_T": 0.032, "site_moments_μB": {"Co1": 0.53, "Co2": [0.65, -0.69]}, "spin_polarisation_at_fermi_level_percent": -10, "list_of_orders": [{"order": "the ground state's order (spins opposed in half of the Co1–Co2 pairs at 2.49 Å, all of the Co2–Co2 pairs at 2.56 Å and none of the Co1–Co1 pairs at 6.16 Å)", "energy_meV_per_magnetic_atom": -19.9}, {"order": "spins opposed in half of the Co1–Co2 pairs at 2.49 Å, all of the Co2–Co2 pairs at 2.56 Å and all of the Co1–Co1 pairs at 6.16 Å", "energy_meV_per_magnetic_atom": -19.2}, {"order": "spins opposed in all of the Co1–Co2 pairs at 2.49 Å, none of the Co2–Co2 pairs at 2.56 Å and all of the Co1–Co1 pairs at 6.16 Å", "energy_meV_per_magnetic_atom": -18.4}, {"order": "parallel spins (0.4 μB on Co)", "energy_meV_per_magnetic_atom": 0}]}, "ground_state": {"method": "r²SCAN", "program": "dft", "energy_above_hull_meV_per_atom": 1}, "notes_on_the_results": {"notes": ["By their coarse meshes of k-points, the list's energies can be several meV off.", "The polarisation is averaged over about 0.1 eV, and is negative since it favours the minority spin.", "The magnetic order is undecided, since the lowest states are too close to rank with confidence. One of them has opposed spins and no net moment, and the values are for another. Spins are opposed in half of the Co1–Co2 pairs at 2.49 Å and in all of the Co2–Co2 pairs at 2.57 Å.", "This is the lowest state found from 80 collinear starts. The list's distances and energies, per Co, are from rougher runs with fewer k-points, on the structure relaxed from parallel spins. With the two compared states relaxed and with the full k-points, this state lies 21 meV per Co below parallel spins. The list leaves out further states, from −15.9 up."]}}